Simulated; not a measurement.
{"formula": "La2Cu4GaAl3", "space_group": "P-4m2", "property": "electric field gradients and quadrupole couplings", "method": {"name": "r²SCAN", "program": "dft", "known_error": "In our tests on 74 crystals, 83 quadrupole couplings of various elements lay typically 10% from the measured ones, and within 25% four times in five, though small ones can be far off."}, "notes": ["The gradients are for atoms at rest. Vzz is the tensor's principal value of largest size. A coupling is the size of eQVzz/h, for the isotope's tabulated quadrupole moment Q (Stone, IAEA, INDC(NDS)-0833, 2021). A site's number counts its element's sites in the structure's order.", "At La, Ga, Al1 and Al2, a coarser mesh of k-points may change the gradient by up to a quarter, or by 0.04 × 10²¹ V/m² where it is small."], "caution": "Some of these results are doubtful; see the notes after them.", "structure": {"cell": {"a": 4.297, "c": 10.089}, "sites": [["La", "2g", 0, 0.5, 0.2475], ["Cu", "1a", 0, 0, 0], ["Cu", "1b", 0.5, 0.5, 0], ["Cu", "2g", 0, 0.5, 0.6294], ["Ga", "1c", 0.5, 0.5, 0.5], ["Al", "1d", 0, 0, 0.5], ["Al", "2g", 0, 0.5, 0.8774]], "relaxed_in": "r²SCAN", "starting_structure": "a calculated one from the Alexandria database"}, "values": {"sites": {"La": {"Vzz_1e21_V_per_m2": 5.82, "asymmetry": 0.26, "isotope": "139La", "quadrupole_coupling_size_MHz": 29.0, "highest_NQR_line_MHz": 6.17}, "Cu1": {"Vzz_1e21_V_per_m2": -0.71, "asymmetry": 0.0, "Vzz_axis": "along c", "isotope": "63Cu", "quadrupole_coupling_size_MHz": 3.77, "highest_NQR_line_MHz": 1.88}, "Cu2": {"Vzz_1e21_V_per_m2": -0.86, "asymmetry": 0.0, "Vzz_axis": "along c", "isotope": "63Cu", "quadrupole_coupling_size_MHz": 4.57, "highest_NQR_line_MHz": 2.29}, "Cu3": {"Vzz_1e21_V_per_m2": 0.72, "asymmetry": 0.59, "Vzz_axis": "along c (towards a neighbouring Al)", "isotope": "63Cu", "quadrupole_coupling_size_MHz": 3.83, "highest_NQR_line_MHz": 2.02}, "Ga": {"Vzz_1e21_V_per_m2": -3.09, "asymmetry": 0.0, "isotope": "69Ga", "quadrupole_coupling_size_MHz": 12.8, "highest_NQR_line_MHz": 6.4}, "Al1": {"Vzz_1e21_V_per_m2": -1.52, "asymmetry": 0.0, "isotope": "27Al", "quadrupole_coupling_size_MHz": 5.38, "highest_NQR_line_MHz": 1.61}, "Al2": {"Vzz_1e21_V_per_m2": 0.45, "asymmetry": 0.02, "isotope": "27Al", "quadrupole_coupling_size_MHz": 1.59, "highest_NQR_line_MHz": 0.477}}}, "ground_state": {"method": "r²SCAN", "program": "dft", "energy_above_hull_meV_per_atom": 62, "magnetic_order": "none"}, "notes_on_the_results": {"notes": ["At Cu1, a coarser mesh of k-points changes the gradient by 13%.", "At Cu2, a coarser mesh of k-points changes the gradient by 16%.", "At Cu3, a coarser mesh of k-points changes the gradient by 7%.", "By Löwdin's projections, Cu1's d orbitals hold 9.70 electrons, and dxy + dx²−y² − (dxz + dyz)/2 − dz² is +0.01, with z along the axis of Vzz; Cu2's d orbitals hold 9.70 electrons, and dxy + dx²−y² − (dxz + dyz)/2 − dz² is +0.01, with z along the axis of Vzz; Cu3's d orbitals hold 9.68 electrons, and dxy + dx²−y² − (dxz + dyz)/2 − dz² is −0.01, with z along the axis of Vzz. These counts move charge from anions to cations, so they compare only between sites with like neighbours, and to about 0.03 electron. A positive imbalance makes Vzz more positive, but uneven p orbitals, which aren't counted, often outweigh it."]}, "run_times": {"this_property": ["r²SCAN single point with electric field gradients (10 atoms, 2,250 k-points): 43 s on 16 vCPUs (AMD EPYC).", "r²SCAN single point with electric field gradients (10 atoms, 968 k-points): 53 s on 4 vCPUs (AMD EPYC).", "r²SCAN single point (10 atoms, 486 k-points): 45 s on 4 vCPUs (AMD EPYC).", "Together these used 18 vCPU-minutes."]}}